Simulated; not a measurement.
{"formula": "Sc4MgNi5", "space_group": "P4/mmm", "property": "optical response and colour of a metal", "method": {"name": "r²SCAN", "program": "dft", "known_error": "In our tests on 21 metals, its reflectance near 633 nm missed the measured one by 4 percentage points in the median, but by 19 to 28 in copper, TiN and AuAl₂, and in an earlier test by 38 in VN."}, "notes": ["The spectrum is that of independent particles, without local fields or spin–orbit coupling. The free electrons' damping isn't calculated, but taken as 0.1 eV. The transitions between bands are smeared by 0.1 eV, and their lifetimes, which would smooth peaks and dips, are left out.", "A reflectance is a flat surface's at normal incidence, and the colour is that of its mirror reflection in daylight. They and ε are means over polarisations. The film is free-standing and has that mean ε, and the sunlight is AM1.5G. The sphere is far smaller than the wavelength, and a value for a range is a mean over photon energy. The dip is the lowest clear local minimum from 390 to 750 nm, and its place is only rough.", "The lowest plasmon is taken as the first energy at which ε₁ rises through zero with an ε₂ under 2, or under 5 if that zero is sharp. The strongest peak of energy loss can lie far higher. Over 8 eV ε₁ often grazes zero, so the plasmon can be many eV wide, and another zero could have counted. Its energy hasn't been tested against measurement."], "structure": {"cell": {"a": 3.133, "c": 15.526}, "sites": [["Sc", "2g", 0, 0, 0.1942], ["Sc", "2g", 0, 0, 0.3979], ["Mg", "1a", 0, 0, 0], ["Ni", "1d", 0.5, 0.5, 0.5], ["Ni", "2h", 0.5, 0.5, 0.0974], ["Ni", "2h", 0.5, 0.5, 0.2957]], "relaxed_in": "r²SCAN", "starting_structure": "a calculated one from the Alexandria database"}, "values": {"unscreened_plasma_energy_of_free_electrons_eV": 5.51, "least_unscreened_plasma_energy_over_polarisations_eV": 5.08, "polarisation_of_plasmon_and_onset": "across c", "lowest_plasmon_eV": 13.28, "interband_onset_eV": null, "reflectance_percent": {"450 nm": 38, "550 nm": 36, "633 nm": 47, "650 nm": 49}, "permittivity_at_633_nm": {"ε1": -2.4, "ε2": 8.1}, "dip_in_reflectance": {"wavelength_nm": 510, "reflectance_percent": 36}, "interband_ε2": {"0.5 eV": 46, "0.75 eV": 26, "1 eV": 14, "1.25 eV": 12, "1.5 eV": 9.9, "2 eV": 7.6, "3 eV": 13, "5 eV": 9.8}, "plasmonic_quality_−ε1/ε2_at_633_nm": 0.3, "colour_CIELAB": {"L*": 68, "a*": 8, "b*": 0, "C*": 8}, "sunlight_absorbed_by_an_opaque_piece_percent": 39, "daylight_through_a_10_nm_film_percent": 46, "width_of_hyperbolic_range_eV": 0.0, "absorption_of_a_small_sphere_in_water_um2_per_um3": {"400 to 700 nm": 21, "700 to 1350 nm": 7.6}, "mean_interband_ε2_from_800_to_2500_nm": 19}, "ground_state": {"method": "r²SCAN", "program": "dft", "energy_above_hull_meV_per_atom": 31, "magnetic_order": "none"}, "notes_on_the_results": {"notes": ["The free electrons' plasma energy is 5.51 eV (5.7 across c and 5.1 along c). The plasmon is given for light polarised across c, where the crystal conducts best. That polarisation's ε₁ first rises through zero at 2.09 eV, but with an ε₂ of 8.1 that is too damped to count as a plasmon. The lowest zero that is sharp, or has little loss, is the plasmon at 13.28 eV.", "Up to 8 eV, the mean ε₂ of the transitions between bands has a local peak of 13 at 3.0 eV. For light polarised across c, the ε₂ of the transitions between bands is already over 1 at 0.3 eV, the lowest energy that is looked at, so no onset is given. A clear window, in which it stays under 1 just above the plasmon, is looked for only where the plasmon lies under 5 eV.", "At 633 nm, depending on the polarisation, it reflects 45% across c and 50% along c, a contrast of 5 points.", "Between 0.5 and 5 eV, a small sphere of it in water absorbs with its most prominent peak at 2.00 eV, where its cross-section for each volume is 26 μm² per μm³ and ε is −2.8 + 7.4i for the polarisation that absorbs most. By 5 eV that cross-section has risen further, to 54. The sphere's plasmon needs ε₁ near −3.5 and a small ε₂.", "From 3.67 eV to 3.87 eV, ε₁ is negative for one polarisation and positive for another, and that is the widest of several such stretches. But to count as hyperbolic it has to be larger in size than ε₂ in both, and no such range is 0.05 eV wide. Within that stretch it comes nearest at 3.76 eV, where ε is −0.56 + 12i across c and 1.0 + 12i along c."]}, "run_times": {"this_property": ["r²SCAN single point with independent-particle optics (10 atoms, 392 k-points, 169 bands, k·p interpolation between the k-points): 2.4 min on 4 vCPUs (AMD EPYC)."]}}